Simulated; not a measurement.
{"formula": "BiMnPa2O8", "space_group": "I-4", "property": "refractive index and optical absorption", "method": {"name": "r²SCAN by independent particles, moved to HSE06's gap, without excitons, local fields, phonons or spin–orbit coupling", "program": "dft", "known_error": "We have no test on magnets, and in our tests on 54 other crystals with direct gaps over 1.2 eV, it missed the refractive index measured below the gap by 3% on average."}, "notes": ["The onsets share the error of HSE06's gap. In our tests on 44 magnetic insulators of 3d metals, HSE06 missed the measured gap, mostly an edge of absorption, by 0.7 eV on average, and was usually too wide.", "Coordinates of k are in the reciprocal axes of the conventional cell.", "The remaining notes are on the crystal's structure and ground state.", "Few compounds of Pa have been made, so a missing competing phase is likelier than usual.", "r²SCAN can choose the wrong magnetic order, or give one to a crystal that really has none."], "caution": "The crystal's structure or ground state is in some doubt; see the notes after the results.", "values": {"refractive_index_at_long_wavelengths": 2.38, "electronic_permittivity": 5.64, "refractive_index_at_589_nm": 2.57, "refractive_index_at_589_nm_by_polarisation": {"across c": 2.62, "along c": 2.48}, "birefringence_at_long_wavelengths": 0.086, "birefringence_at_589_nm": 0.142, "abbe_number": null, "onset_of_direct_absorption_at_1_per_μm_eV": 1.99, "onset_above_band_gap_eV": 0.07, "onset_of_direct_absorption_at_10_per_μm_eV": 3.91, "direct_absorption_at_589_nm_per_μm": 1.4, "efficiency_of_an_ideal_solar_cell_0.5_μm_thick_by_direct_absorption_percent": 20.0}, "structure": {"cell": {"a": 5.403, "c": 10.886}, "sites": [["Bi", "2a", 0, 0, 0], ["Mn", "2c", 0, 0.5, 0.25], ["Pa", "2b", 0, 0, 0.5], ["Pa", "2d", 0, 0.5, 0.75], ["O", "8g", 0.1886, 0.2938, 0.5936], ["O", "8g", 0.2056, 0.2615, 0.3343]], "relaxed_in": "r²SCAN", "starting_structure": "a calculated one from the Alexandria database"}, "ground_state": {"method": "r²SCAN", "program": "dft", "energy_above_hull_meV_per_atom": 113, "magnetic_order": "ferromagnetic", "kind_of_order_is_decided_in_this_method": false}, "notes_on_the_results": {"notes": ["Every transition is moved up by 1.30 eV, which makes the least direct gap 1.92 eV, as in HSE06. That is also its band gap.", "The transition across r²SCAN's least direct gap, at the zone-boundary point k = (0.5, 0.5, 0.5), is weak: its Kane energy 2|p|²/m is 0.02 eV, as a mean over polarisations (0.03 across c and 0.00 along c). The first transition at that point whose mean Kane energy is 1 eV or more lies 2.74 eV higher.", "Some polarisation reaches 1 per μm at 1.96 eV, and at 2.11 eV all of them do, a spread of 0.15 eV. By axis, it is first reached at 1.96 eV across c and 2.11 eV along c. In between, the strongest absorption falls back to 1.6 per μm, at 2.10 eV.", "Up to 9 eV, the mean ε₂, smoothed by 0.1 eV, has 5 peaks, of which the lowest in energy and the most prominent are 1.1 at 2.4 eV, 6.6 at 5.7 eV, 6.3 at 6.8 eV and 6.2 at 7.6 eV.", "Light of 589 nm lies above the direct gap, so the index there is the real part of a complex one, which we haven't tested and which can change fast with the wavelength. The mean index doesn't rise from 656 nm to 486, where it is 2.53 and 2.35, so it has no Abbe number.", "Sunlight (AM1.5G) offers 16.4 mA/cm² above the band gap of 1.92 eV, of which a film 500 nm thick on a mirror, with no reflection at its front, absorbs 13.5. With only the radiative loss of a perfect absorber with that gap, a film's efficiency would be 20.0%. That is as uncertain as the absorption near the edge.", "The shift exceeds the gap that it corrects, so the strength of the absorption near the edge is uncertain. Where that absorption is strong, the index is uncertain too, even at long wavelengths. In a magnet one shift for all transitions is crude, and those within an ion's own shell, which colour many such crystals, are missing. If p, d or f levels of Bi and Pa form a band edge, spin–orbit coupling mixes them, which can brighten a weak or forbidden transition, though not one that parity forbids, and can shrink the spread between polarisations. r²SCAN misplaces the f levels of Pa, so the transitions from or to them are unreliable.", "The remaining notes are on the crystal's structure and ground state.", "The magnetic order is undecided, since the lowest states are too close to rank with confidence.", "The gap depends on the order: in r²SCAN and on the same k-points, another state, with opposed spins and no net moment, has a gap that is 0.20 eV wider.", "Without a U, the gap in r²SCAN of a compound with moments on an open d shell can be several times too narrow."]}, "run_times": {"this_property": ["HSE06 single point (12 atoms, 4×4×4 k-mesh, spin-polarised): 2.1 min on 16 vCPUs (Intel Xeon).", "r²SCAN single point with independent-particle optics, 2 runs (12 atoms, 256 k-points, spin-polarised): 2.9 min (1 k-point for the optics, 45 empty bands) and 25 min (65 empty bands, k·p interpolation between the k-points) on 4 vCPUs (Intel Xeon).", "Together these used 2.4 vCPU-hours."]}}